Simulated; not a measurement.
{"series": "On chlorides, heavier halides and chlorinated surfaces, a metal atom takes as many acac as its valence", "what_changes": "the surface", "about": "These values are gathered from the members' own records, and the series may have further members that aren't given here. A pair of members is compared in the methods that have both. The methods disagree on it if two put it in opposite orders, each by more than any stated margin, and it's otherwise too close to tell if one is within that margin. Signs are counted likewise. A percentage is null where the mean size is within the margin. Agreement between methods doesn't show that they're right.", "quantities": [{"quantity": "the energy to take up the last ligand from its acid, in eV"}, {"quantity": "the energy for the atom to leave with its ligands, in eV"}, {"quantity": "the energy of the whole removal from this site, in eV"}, {"quantity": "the energy of the whole removal from the bulk crystal, in eV", "methods_and_checks": ["A model of a step in thermal atomic layer etching. Materials and reagents are varied systematically, so this pair needn't be a known or workable etch. Each value is the energy of its equation's right side less the left, so a large positive one is a very unfavourable step. What isn't in square brackets is a gas. Each gas is the one written molecule, though some would condense or form dimers, as those of Al and Ga do strongly. Plane-wave PAW DFT, with no zero-point terms. Learned potentials proposed the structures, r²SCAN+rVV10 converged them, and any other method is a single point on those. RPBE has no dispersion term, so can put a state that dispersion binds, as it does a large adsorbed molecule, far too high. This sort missed our check against the temperatures at which chlorosilanes and TiCl₄ begin to etch fluoride powders, which tests only an order. Over 17 cases, the energy of an atom's whole removal from one flat face in r²SCAN+rVV10 put 28 of 38 like pairs (74%) in the measured order, where the mark was 75% and chance gives 50%. Those cases rest on seven slabs, and no other ligand or sort of surface was tested. With two or more ligands on the atom, one search alone can miss a far lower form. "], "members": [{"member": "AgCl(100)", "note": "[Ag's share of the crystal] + Hacac → Ag(acac) + HCl. It doesn't depend on the face. Its own record lists a doubt.", "r²SCAN+rVV10": 3.19, "HSE06-D3(BJ)": 3.2, "rev-vdW-DF2": 2.78, "RPBE": 1.86, "ωB97M-V": 3.01}, {"member": "CoCl₂(10-14)", "note": "[Co's share of the crystal] + 2 Hacac → Co(acac)₂ + 2 HCl. In r²SCAN+rVV10 another spin of Co(acac)₂ lies within 0.3 eV, which the other methods didn't calculate and may prefer. It doesn't depend on the face.", "r²SCAN+rVV10": 1.73, "HSE06-D3(BJ)": 1.9, "rev-vdW-DF2": 1.54, "RPBE": 0.7, "ωB97M-V": 1.83}, {"member": "CoCl₂(10-14) with one added CoCl₂ unit", "note": "[Co's share of the crystal] + 2 Hacac → Co(acac)₂ + 2 HCl. In r²SCAN+rVV10 another spin of Co(acac)₂ lies within 0.3 eV, which the other methods didn't calculate and may prefer. It doesn't depend on the face.", "r²SCAN+rVV10": 1.73, "HSE06-D3(BJ)": 1.9, "rev-vdW-DF2": 1.54, "RPBE": 0.7, "ωB97M-V": 1.83}, {"member": "CuBr(110)", "note": "[Cu's share of the crystal] + Hacac → Cu(acac) + HBr. It doesn't depend on the face. Its own record lists a doubt.", "r²SCAN+rVV10": 2.92, "HSE06-D3(BJ)": 3.19, "rev-vdW-DF2": 2.57, "RPBE": 1.91, "ωB97M-V": 2.84}, {"member": "CuCl(110)", "note": "[Cu's share of the crystal] + Hacac → Cu(acac) + HCl. It doesn't depend on the face. Its own record lists a doubt.", "r²SCAN+rVV10": 2.73, "HSE06-D3(BJ)": 2.88, "rev-vdW-DF2": 2.37, "RPBE": 1.68, "ωB97M-V": 2.59}, {"member": "CuCl₂(001)", "note": "[Cu's share of the crystal] + 2 Hacac → Cu(acac)₂ + 2 HCl. It doesn't depend on the face. Its own record lists a doubt.", "r²SCAN+rVV10": 1.55, "HSE06-D3(BJ)": 1.75, "RPBE": 0.73}, {"member": "FeCl₂(10-14)", "note": "[Fe's share of the crystal] + 2 Hacac → Fe(acac)₂ + 2 HCl. It doesn't depend on the face. Its own record lists a doubt.", "r²SCAN+rVV10": 1.57, "HSE06-D3(BJ)": 1.94, "rev-vdW-DF2": 1.42, "RPBE": 0.59}, {"member": "LaCl₃(10-10)", "note": "[La's share of the crystal] + 3 Hacac → La(acac)₃ + 3 HCl. It doesn't depend on the face.", "r²SCAN+rVV10": 2.7, "HSE06-D3(BJ)": 2.89, "rev-vdW-DF2": 2.4, "RPBE": 1.15, "ωB97M-V": 2.67}, {"member": "MgCl₂(10-14)", "note": "[Mg's share of the crystal] + 2 Hacac → Mg(acac)₂ + 2 HCl. It doesn't depend on the face.", "r²SCAN+rVV10": 1.54, "HSE06-D3(BJ)": 1.68, "rev-vdW-DF2": 1.35, "RPBE": 0.66, "ωB97M-V": 1.48}, {"member": "MnCl₂(10-14)", "note": "[Mn's share of the crystal] + 2 Hacac → Mn(acac)₂ + 2 HCl. It doesn't depend on the face.", "r²SCAN+rVV10": 2.14, "HSE06-D3(BJ)": 2.32, "rev-vdW-DF2": 1.85, "RPBE": 1.09, "ωB97M-V": 2.17}, {"member": "NiCl₂(10-14)", "note": "[Ni's share of the crystal] + 2 Hacac → Ni(acac)₂ + 2 HCl. In r²SCAN+rVV10 another spin of Ni(acac)₂ lies within 0.3 eV, which the other methods didn't calculate and may prefer. The Ni ion's spin changes, on which methods differ much. It doesn't depend on the face.", "r²SCAN+rVV10": 1.9, "HSE06-D3(BJ)": 2.26, "rev-vdW-DF2": 1.15, "RPBE": 0.58, "ωB97M-V": 2.11}, {"member": "NiCl₂(10-14) with one added NiCl₂ unit", "note": "[Ni's share of the crystal] + 2 Hacac → Ni(acac)₂ + 2 HCl. In r²SCAN+rVV10 another spin of Ni(acac)₂ lies within 0.3 eV, which the other methods didn't calculate and may prefer. The Ni ion's spin changes, on which methods differ much. It doesn't depend on the face.", "r²SCAN+rVV10": 1.9, "HSE06-D3(BJ)": 2.26, "rev-vdW-DF2": 1.15, "RPBE": 0.58, "ωB97M-V": 2.11}, {"member": "α-PdCl₂(110)", "note": "[Pd's share of the crystal] + 2 Hacac → Pd(acac)₂ + 2 HCl. It doesn't depend on the face.", "r²SCAN+rVV10": 1.53, "HSE06-D3(BJ)": 1.85, "rev-vdW-DF2": 1.38, "RPBE": 0.63}, {"member": "δ-ZnCl₂(100)", "note": "[Zn's share of the crystal] + 2 Hacac → Zn(acac)₂ + 2 HCl. It doesn't depend on the face.", "r²SCAN+rVV10": 1.83, "HSE06-D3(BJ)": 1.97, "rev-vdW-DF2": 1.73, "RPBE": 1.13, "ωB97M-V": 1.76}]}]}